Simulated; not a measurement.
{"formula": "GaAlO3", "space_group": "Pna2_1", "property": "Bader charges", "method": {"name": "r²SCAN, with Bader's analysis of the density", "program": "our DFT code", "known_error": "In our tests on over 100 crystals, our DFT code's and VASP's mean charges of an element differed by 0.01 e in the median, and by about 0.3 e at most, in perchlorates, where our DFT code's match a calculation with all the electrons."}, "notes": ["Sites are numbered by element in the order of the structure's list, and are given only where an element's atoms differ by 0.05 e or more.", "A Bader charge is not an oxidation state: in a salt it's usually smaller, and in an alloy it also counts how the atoms share the space.", "Our own script averages the atoms' charges, and gives any maximum of the density on a bond between two like atoms of a non-metal or metalloid to those atoms.", "The remaining notes are on the crystal's structure and ground state.", "The gap in r²SCAN is typically 20 to 30% too narrow, by our tests."], "values": {"mean_charges_e": {"Ga": 2.02, "Al": 2.58, "O": -1.53}, "charges_of_unlike_sites_e": {"O1": -1.62, "O2": -1.56, "O3": -1.56, "O4": -1.66, "O5": -1.34, "O6": -1.46}, "mean_basin_volumes_Å3": {"Ga": 7.1, "Al": 3.4, "O": 12.5}}, "structure": {"cell": {"a": 4.931, "b": 8.504, "c": 9.164}, "sites": [["Ga", "4a", 0.1726, 0.032, 0], ["Ga", "4a", 0.19, 0.3516, 0.2147], ["Al", "4a", 0.171, 0.3457, 0.7979], ["Al", "4a", 0.1863, 0.6634, 0.9933], ["O", "4a", 0.0064, 0.173, 0.8577], ["O", "4a", 0.009, 0.4894, 0.3686], ["O", "4a", 0.0236, 0.824, 0.8801], ["O", "4a", 0.1439, 0.3354, 0.604], ["O", "4a", 0.1572, 0.6706, 0.629], ["O", "4a", 0.1568, 0.0072, 0.5977]], "relaxed_in": "r²SCAN", "starting_structure": "a calculated one from the Materials Project"}, "ground_state": {"method": "r²SCAN", "program": "our DFT code", "energy_above_hull_meV_per_atom": 27, "magnetic_order": "none"}, "run_times": {"this_property": ["Our DFT code, r²SCAN single point with Bader charges (40 atoms, 108 k-points): 20 s on 16 vCPUs (AMD EPYC)."]}}